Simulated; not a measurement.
{"formula": "Ru4PdGa5", "space_group": "P4/mmm", "property": "relaxed structure and formation energy", "method": {"name": "r²SCAN", "program": "dft", "known_error": "On alloys and other crystals with few anions or none in our tests, it missed measured formation enthalpies by 0.05 eV per atom and volumes by 1.5% on average. Its competing phases and elements may have used any of our builds. Put on one zero, their energies agreed within 0.13 meV per atom in nine of ten, but about one magnetic run in fifty ended in another state."}, "notes": ["A learned potential took the relaxation's first steps, and DFT finished it. No distortion of lower symmetry was looked for, except any that an order of spins or orbitals brings, so the crystal may be unstable against one.", "The hull is built from a list of measured and predicted phases of these elements, in the same method. Most of those were relaxed by a learned potential and then loosely by DFT, which in a few left the potential's cell as it was.", "In our tests the cohesive energies of 22 transition metals missed by 0.4 eV per atom on average, and a compound carries its elements' errors in proportion.", "The states at the Fermi level are averaged over about 0.1 eV.", "A label such as Ru1 counts that element's sites, in the structure's order.", "The formation energy is relative to hcp Ru, fcc Pd (ferromagnetic in r²SCAN, unlike the real metal; the moments lower that metal by about 10 meV per Pd atom) and α-Ga.", "Our list of phases has no other structure of this formula, so none was compared."], "caution": "Some of these results are doubtful; see the notes after them.", "values": {"formation_energy_eV_per_atom": -0.404, "energy_above_hull_meV_per_atom": 23, "cohesive_energy_eV_per_atom": 4.75, "band_gap_eV": 0.0, "states_at_fermi_level_per_eV_per_atom": 0.61, "unenhanced_sommerfeld_coefficient_mJ_per_K2_per_mol_of_atoms": 1.43, "density_g_per_cm3": 10.45, "volume_Å3_per_atom": 13.65, "magnetic_order": "ferromagnetic", "kind_of_order_is_decided_in_this_method": false, "net_moment_μB_per_formula_unit": 0.37, "dimensions_of_bonding": 3, "is_polar": false, "nearest_neighbours_Å": {"Ru–Ga": 2.54, "Pd–Ga": 2.68}, "neighbours": {"Ru1": "8 Ga (4 at 2.54 and 4 at 2.63 Å), 1 Pd at 2.99 Å and 5 Ru (1 at 3.00 and 4 at 3.02 Å)", "Ru2": "8 Ga at 2.60 Å and 6 Ru (1 at 2.97, 1 at 3.00 and 4 at 3.02 Å)", "Pd": "8 Ga at 2.68 Å, 2 Ru at 2.99 Å and 4 Pd at 3.02 Å", "Ga1": "8 Ru at 2.60 Å and 6 Ga (2 at 2.96 and 4 at 3.02 Å)", "Ga2": "4 Ru at 2.54 Å, 4 Pd at 2.68 Å and 5 Ga (1 at 2.90 and 4 at 3.02 Å)", "Ga3": "8 Ru (4 at 2.60 and 4 at 2.63 Å) and 6 Ga (1 at 2.90, 1 at 2.96 and 4 at 3.02 Å)"}, "lowest_mixture_of_other_formulas": [{"formula": "Ru5PdGa6", "space_group": "Immm", "share_of_atoms": 0.8, "formation_energy_eV_per_atom": -0.411, "structure_is_from": "Alexandria"}, {"formula": "Ru2PdGa3", "space_group": "Cmmm", "share_of_atoms": 0.2, "formation_energy_eV_per_atom": -0.494, "structure_is_by_analogy": true}], "energy_above_that_mixture_meV_per_atom": 23}, "structure": {"cell": {"a": 3.022, "c": 14.947}, "sites": [["Ru", "2g", 0, 0, 0.2001], ["Ru", "2g", 0, 0, 0.4007], ["Pd", "1a", 0, 0, 0], ["Ga", "1d", 0.5, 0.5, 0.5], ["Ga", "2h", 0.5, 0.5, 0.1083], ["Ga", "2h", 0.5, 0.5, 0.3022]], "relaxed_in": "r²SCAN", "before_relaxation": {"source": "a calculated one from the Alexandria database", "space_group": "P4/mmm", "cell": {"a": 3.052, "c": 15.138}, "sites": [["Ru", "2g", 0, 0, 0.2001], ["Ru", "2g", 0, 0, 0.4008], ["Pd", "1a", 0, 0, 0], ["Ga", "1d", 0.5, 0.5, 0.5], ["Ga", "2h", 0.5, 0.5, 0.1079], ["Ga", "2h", 0.5, 0.5, 0.3013]]}}, "notes_on_the_results": {"notes": ["The magnetic order is undecided, since the lowest states are too close to rank with confidence. DFT often gives a metal weak moments that the real one lacks, so this one's may not be real."]}, "run_times": {"relaxation_and_ground_state": ["The learned potential PET-MAD, first guess at the structure, which DFT may not use (10 atoms): 13 s on 4 vCPUs (AMD EPYC).", "r²SCAN single point, 10 runs: from 10 s (10 atoms, 64 k-points, spin-polarised) to 89 s (20 atoms, 128 k-points, spin-polarised, light settings) on 4 vCPUs (AMD EPYC), summing to 4.8 min.", "r²SCAN single point, 2 runs (spin-polarised): 14 s (10 atoms, 676 k-points) and 34 s (20 atoms, 128 k-points, light settings) on 16 vCPUs (AMD EPYC).", "r²SCAN relaxation (10 atoms, 288 k-points, 5 steps): 20 s on 4 vCPUs (AMD EPYC).", "r²SCAN relaxation (10 atoms, 676 k-points, 4 steps): 13 s on 16 vCPUs (AMD EPYC).", "r²SCAN single point with band energies (10 atoms, 676 k-points, bands at 169 k-points, spin-polarised): 21 s on 16 vCPUs (AMD EPYC).", "Together these used 43 vCPU-minutes."]}}